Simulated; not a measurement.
{"formula": "C10H4N2S2", "space_group": "P-1", "property": "Bader charges", "method": {"name": "r²SCAN+rVV10, with Bader's analysis of the density", "program": "our DFT code", "known_error": "In our tests on over 100 crystals, our DFT code's and VASP's mean charges of an element differed by 0.01 e in the median, and by about 0.3 e at most, in perchlorates, where our DFT code's match a calculation with all the electrons."}, "notes": ["Sites are numbered by element in the order of the structure's list, and are given only where an element's atoms differ by 0.05 e or more.", "A Bader charge is not an oxidation state: in a salt it's usually smaller, and in an alloy it also counts how the atoms share the space.", "Our own script averages the atoms' charges, and gives any maximum of the density on a bond between two like atoms of a non-metal or metalloid to those atoms."], "caution": "The crystal's structure or ground state is in some doubt; see the notes after the results.", "structure": {"cell": {"a": 3.738, "b": 7.371, "c": 8.069, "alpha": 87.48, "beta": 84.72, "gamma": 82.84}, "sites": [["C", "2i", 0.0163, 0.4379, 0.4329], ["C", "2i", 0.0196, 0.6825, 0.8259], ["C", "2i", 0.0931, 0.5294, 0.7263], ["C", "2i", 0.1467, 0.1668, 0.2577], ["C", "2i", 0.2598, 0.9917, 0.1977], ["H", "2i", 0.0872, 0.6875, 0.9529], ["H", "2i", 0.2264, 0.3985, 0.7681], ["N", "2i", 0.3566, 0.8453, 0.1517], ["S", "2i", 0.2099, 0.2149, 0.4598]], "relaxed_in": "r²SCAN+rVV10", "starting_structure": "a measured one from the Crystallography Open Database"}, "values": {"mean_charges_e": {"C": 0.14, "H": 0.14, "N": -1.28, "S": 0.32}, "charges_of_unlike_sites_e": {"C1": -0.2, "C2": 0.03, "C3": 0.01, "C4": -0.1, "C5": 0.94}, "mean_basin_volumes_Å3": {"C": 10.6, "H": 5.7, "N": 21.8, "S": 22.7}}, "ground_state": {"method": "r²SCAN+rVV10", "program": "our DFT code", "energy_above_hull_meV_per_atom": 333, "magnetic_order": "none"}, "notes_on_the_results": {"notes": ["The remaining notes are on the crystal's structure and ground state.", "In our tests on crystals of molecules, so narrow a gap in r²SCAN+rVV10 was typically 25 to 40% narrower than HSE06's, which may itself be too narrow."]}, "run_times": {"this_property": ["Our DFT code, r²SCAN+rVV10 single point with Bader charges (18 atoms, 192 k-points): 11 s on 16 vCPUs (AMD EPYC)."]}}